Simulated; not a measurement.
{"formula": "BaGa4O7", "space_group": "Pmn2_1", "property": "point defect", "of": {"defect": "N on O's site", "site": ["O", "4b", 0.2319, 0.8505, 0.3551]}, "method": {"name": "HSE06 supercell at one k-point, with the atoms held where r²SCAN left them after a search in PBEsol, and corrected for its size", "program": "VASP 6.6.1, with our DFT code for the band gap and the permittivities, and pydefect 0.10.1 for the correction"}, "notes": ["Only the nearest neighbours are listed, so longer bonds may be left out.", "The remaining notes are on the crystal's structure and ground state.", "The gap in r²SCAN is typically 20 to 30% too narrow, by our tests."], "caution": "Some of these results are doubtful; see the notes after them.", "structure": {"cell": {"a": 13.109, "b": 5.237, "c": 4.985}, "sites": [["Ba", "2a", 0, 0.1772, 0], ["Ga", "4b", 0.1172, 0.6782, 0.4955], ["Ga", "4b", 0.249, 0.1871, 0.4841], ["O", "2a", 0, 0.8244, 0.3799], ["O", "4b", 0.1265, 0.7232, 0.8597], ["O", "4b", 0.1282, 0.3399, 0.4109], ["O", "4b", 0.2319, 0.8505, 0.3551]], "relaxed_in": "r²SCAN", "starting_structure": "a calculated one from the Alexandria database"}, "values": {"host_band_gap_eV": 4.58, "stable_charges": [1, 0, -1], "transition_levels": [{"charges": "+1/0", "above_valence_band_eV": 1.03, "below_conduction_band_eV": 3.55}, {"charges": "0/-1", "above_valence_band_eV": 2.06, "below_conduction_band_eV": 2.52}]}, "ground_state": {"method": "r²SCAN", "program": "our DFT code", "energy_above_hull_meV_per_atom": 37, "magnetic_order": "none"}, "notes_on_the_results": {"notes": ["Charges from +1 to −1 were calculated, in a supercell of 96 atoms whose images lie 10.5 Å apart. There, at one mean-value k-point, away from Γ, VASP relaxed twelve defect structures with PBEsol, and then, with r²SCAN, the best at each charge that the defect held. A relaxation stops, often at its first step in the second functional, once it is predicted to gain under 4 meV more in the first or 8 meV in the second, and that gain is counted. One that runs out of steps may have up to 50 meV left. The size correction (after Kumagai and Oba) uses a static permittivity of 10.8 to 15.2 by axis. Of three sites it is on the one that is lowest at a charge of −1, by 0.79 and 0.83 eV in PBEsol. Its other charges were started only there, and on another site its levels may differ. Of the four sites that O has, only three were calculated.", "VASP then ran HSE06 on three of the defect's structures and on the perfect cell, with the atoms held. Those are the states that were stable in r²SCAN or might become so, and the hybrid hasn't tested any other charge. The valence-band top is the perfect cell's highest level, moved by r²SCAN's step from its k-point to the true top, and the gap of 4.6 eV is HSE06's by our DFT code.", "As the Fermi level rises through the gap, the defect's charge goes from +1 to 0, then −1. (+1/0) lies 1.03 eV above the valence-band top and 3.55 eV below the conduction-band bottom. (0/−1) lies 2.06 eV above the valence-band top and 2.52 eV below the conduction-band bottom.", "Counting from the valence-band top, the study from r²SCAN's energies, in the same gap, has (+1/0) at 0.86 eV; (0/−1) at 2.05 eV.", "At a charge of −1, it has 3 Ga at 1.87 Å, where O had 3 Ga at 1.88 Å, and lies 0.3 Å off the site. At a charge of 0, with one unpaired electron and 84% of the atoms' spin on one N, it has 3 Ga at 1.92 Å, where O had 3 Ga at 1.88 Å. At a charge of +1, it has 1 O at 1.57 Å and 2 Ga at 1.95 to 1.98 Å, where O had 3 Ga at 1.88 Å (of which 1 Ga is now 2.13 Å away), and lies 0.5 Å off the site, and one O atom has moved 1.5 Å towards the defect's site.", "In the study in r²SCAN, the last hole at a charge of +1 is bound hardly more deeply, if at all, than one that traps itself in the perfect crystal, which gains 0.92 eV with its self-interaction avoided. So it may belong or pass to the host, and that charge may not be stable. HSE06 often makes so wide a gap too narrow, by a few tenths of an eV or, in the widest, by over 2 eV, so levels may lie further from one edge or both than is given, and one just inside the true gap may be missed.", "The remaining notes are on the crystal's structure and ground state.", "The crystal lies 37 meV per atom above another structure of this formula, one built by analogy with a form of BaFe₄O₇, in space group P6_3/m."], "on_the_method": {"known_error": "Only two deep acceptors' levels were checked, which were 0.06 and 0.13 eV deeper than measured."}}, "run_times": {"this_property": ["Our DFT code, r²SCAN single point (24 atoms, 32 k-points): 17 s on 4 vCPUs (AMD EPYC).", "Our DFT code, HSE06 single point (24 atoms, 18 k-points): 84 s on 16 vCPUs (AMD EPYC).", "Our DFT code, r²SCAN single point with band energies (24 atoms, 64 k-points, bands at 4 k-points): 24 s on 4 vCPUs (AMD EPYC).", "Our DFT code, r²SCAN DFPT Γ-point phonons, permittivity and Born charges with their ground state (24 atoms, 32 k-points, further k-points of its own for the field's response): 2.0 min on 16 vCPUs (AMD EPYC).", "pydefect, finite-size charge corrections, 13 runs: 2 to 3 s each on 4 vCPUs (AMD EPYC), summing to 28 s.", "Its runs, timed or not, include those on the perfect crystal, and the semilocal search for the defect's structures."]}}